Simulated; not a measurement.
{"formula": "Au6GaAl", "space_group": "I4/mmm", "property": "Bader charges", "method": {"name": "r²SCAN, with Bader's analysis of the density", "program": "our DFT code", "known_error": "In our tests on over 100 crystals, our DFT code's and VASP's mean charges of an element differed by 0.01 e in the median, and by about 0.3 e at most, in perchlorates, where our DFT code's match a calculation with all the electrons."}, "notes": ["Sites are numbered by element in the order of the structure's list, and are given only where an element's atoms differ by 0.05 e or more.", "A Bader charge is not an oxidation state: in a salt it's usually smaller, and in an alloy it also counts how the atoms share the space.", "Our own script averages the atoms' charges, and gives any maximum of the density on a bond between two like atoms of a non-metal or metalloid to those atoms.", "Electrons between the atoms, as in an electride, count as an atom's unless the density has a maximum there.", "The values leave out spin–orbit coupling."], "structure": {"cell": {"a": 4.967, "c": 11.201}, "sites": [["Au", "4e", 0, 0, 0.2552], ["Au", "8g", 0, 0.5, 0.1212], ["Ga", "2a", 0, 0, 0], ["Al", "2b", 0, 0, 0.5]], "relaxed_in": "r²SCAN", "starting_structure": "a calculated one from the Alexandria database"}, "values": {"mean_charges_e": {"Au": -0.42, "Ga": 0.73, "Al": 1.8}, "charges_of_unlike_sites_e": {"Au1": -0.29, "Au2": -0.49}, "mean_basin_volumes_Å3": {"Au": 19.6, "Ga": 12.9, "Al": 7.7}}, "ground_state": {"method": "r²SCAN", "program": "our DFT code", "energy_above_hull_meV_per_atom": 80, "magnetic_order": "none"}, "notes_on_the_results": {"notes": ["The remaining notes are on the crystal's structure and ground state.", "The crystal's relaxation began in space group Fmmm with 8 atoms in the primitive cell, and ended within 0.03 Å of the higher symmetry of space group I4/mmm."]}, "run_times": {"this_property": ["Our DFT code, r²SCAN single point with Bader charges (8 atoms, 600 k-points): 19 s on 4 vCPUs (AMD EPYC)."]}}